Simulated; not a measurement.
{"formula": "CoTaO4", "space_group": "C2/m", "property": "spin–orbit splittings at the band edges", "method": {"name": "r²SCAN with spin–orbit coupling", "program": "dft", "known_error": "In our tests on 11 semiconductors with no atom heavier than tellurium, r²SCAN's split-off energies were typically 5% under the measured ones (in Carrier and Wei, arXiv:cond-mat/0403409), while its gaps are usually too narrow, and its spin splittings have had only one test against measurement (Sakano et al., arXiv:1205.3005)."}, "notes": ["The bands, and so the gap, were made self-consistent with spin–orbit coupling, with no atom moved.", "The crystal has an inversion, which with time reversal keeps every level twofold, so no band's spins are split.", "Coordinates of k are in the reciprocal axes of the conventional cell.", "The remaining notes are on the crystal's structure and ground state.", "In a compound of low-spin Fe, Co or Ni without moments, the gap in r²SCAN+U can be too wide as well as too narrow."], "values": {"r²SCAN_gap_without_the_coupling_eV": 1.18, "r²SCAN_gap_with_the_coupling_eV": 1.18, "valence_top_at": "near k = (0, 0, 0.33)", "conduction_bottom_at": "zone-boundary point k = (0, 0, 0.5)", "valence_spin_splitting_meV": 0, "valence_spin_splitting_coefficient_α_eV_Å": 0, "conduction_spin_splitting_meV": 0, "conduction_spin_splitting_coefficient_α_eV_Å": 0}, "structure": {"cell": {"a": 12.061, "b": 3.813, "c": 6.433, "beta": 107.75}, "sites": [["Co", "4i", 0.205, 0, 0.3272], ["Ta", "4i", 0.1059, 0, 0.7337], ["O", "4i", 0.0575, 0, 0.3659], ["O", "4i", 0.1437, 0, 0.0259], ["O", "4i", 0.2638, 0, 0.641], ["O", "4i", 0.3593, 0, 0.3015]], "relaxed_in": "r²SCAN+U (U = 2.3 eV on Co)", "starting_structure": "a calculated one from the Alexandria database"}, "ground_state": {"method": "r²SCAN+U", "program": "dft", "energy_above_hull_meV_per_atom": 66, "magnetic_order": "none"}, "notes_on_the_results": {"notes": ["Without the coupling, neither edge is a threefold level that lies clear of the other bands, so no split-off energy is given."]}, "run_times": {"this_property": ["r²SCAN single point, 2 runs (12 atoms): 12 s (72 k-points) and 39 s (270 k-points) on 4 vCPUs (Intel Xeon).", "r²SCAN single point with band energies (12 atoms, 72 k-points, bands at 142 k-points): 8 s on 16 vCPUs (AMD EPYC).", "r²SCAN single point with band energies, 2 runs (12 atoms, 72 k-points): 7 s (bands at 22 k-points) and 21 s (bands at 29 k-points) on 4 vCPUs.", "r²SCAN+SOC single point with band energies (12 atoms, 72 k-points, with a search for the band edges over many further k-points): 18 s on 16 vCPUs (Intel Xeon).", "Together these used 12 vCPU-minutes."]}}